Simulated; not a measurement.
{"formula": "TeSe2", "space_group": "C2", "property": "surface energy and band edges", "of": {"face": "(2 0 -1)", "terminations": ["half a plane of Te, with Se at 1.34 Å beneath it as cut", "half a plane of Te, with Se at 1.34 Å beneath it as cut"]}, "method": {"name": "r²SCAN+rVV10 on a slab, with HSE06 for the band edges that are marked so", "program": "dft", "known_error": "In our tests on ten faces, ionisation energies were on average 0.4 eV off in HSE06 and 0.8 in r²SCAN, and up to 1.1 and 1.7 too low (MgO), and seven faces' affinities 0.3 and 0.4 eV off on average, and up to 0.9 and 1.2; the surface energy is untested."}, "notes": ["Layers, chains or molecules can stay where the learned potential left them, with forces under the limit, so the outer atoms' moves are unsure.", "The cut leaves half of one plane on each side, and a face that ends in a whole plane can have very different values.", "The cut breaks 3.6 Te–Se (2.61 Å) bonds per nm², for the two new faces together.", "The slab's two sides end in the same planes, but their atoms may lie differently, so its energy and stress are their means, and any pair of numbers has one for each.", "The slab is bare and stoichiometric. A learned potential (PET-OMat) chose its cut and starting positions, from which r²SCAN+rVV10 relaxed it, with its middle held. A reconstruction may have been missed.", "The values leave out spin–orbit coupling.", "The remaining notes are on the crystal's structure and ground state.", "Without spin–orbit coupling, a narrow gap in r²SCAN+rVV10 of a compound of Sb, Te, Hg or Tl can be too wide as well as too narrow."], "structure": {"cell": {"a": 7.6, "b": 4.257, "c": 5.345, "beta": 91.11}, "sites": [["Te", "2a", 0, 0, 0], ["Se", "4c", 0.1157, 0.6172, 0.6599]], "relaxed_in": "r²SCAN+rVV10", "starting_structure": "a calculated one from the Materials Project", "slab": {"atoms": 42, "thickness_A": 21.9, "surface_cell": {"a": 6.84, "b": 8.51, "gamma": 108.1}}}, "values": {"mean_surface_energy_J_per_m2": 0.28, "ionisation_energy_eV": [4.91, 4.9], "electron_affinity_eV": [4.15, 4.14], "ionisation_energy_hse06_eV": [5.11, 5.11], "electron_affinity_hse06_eV": [3.94, 3.94], "mean_tensile_surface_stress_averaged_over_directions_N_per_m": 0.2, "outer_atoms_move_out_from_slab_middle_A": [{"Te": -0.21}, {"Te": -0.19}]}, "ground_state": {"method": "r²SCAN+rVV10", "program": "dft", "energy_above_hull_meV_per_atom": 0, "magnetic_order": "none"}, "notes_on_the_results": {"notes": ["Relaxing forms new Te–Se bonds of 2.51 Å in place of severed ones."]}, "run_times": {"this_property": ["The learned potential PET-OMat, first guess at the structure, which DFT may not use (3 atoms): 12 s on 4 vCPUs (AMD EPYC).", "The learned potential PET-OMat, screening and relaxations of candidate slabs, 5 runs (at most 128 atoms): from 33 s (1 face) to 73 s (12 faces) on 16 vCPUs, summing to 4.6 min.", "r²SCAN+rVV10 relaxation in a fixed cell (12 atoms, 12 k-points, cell with vacuum, 5 steps): 32 s on 4 vCPUs (Intel Xeon 6975P-C).", "r²SCAN+rVV10 single point, 3 runs: from 10 s (6 atoms, 72 k-points) to 25 s (12 atoms, 20 k-points, cell with vacuum) on 4 vCPUs, summing to 51 s.", "r²SCAN+rVV10 relaxation in a fixed cell, 5 runs (cell with vacuum): from 11 s (18 atoms, 12 k-points, 2 steps) to 48 s (42 atoms, 6 k-points, 6 steps) on 16 vCPUs (AMD EPYC), summing to 3.0 min.", "r²SCAN+rVV10 single point, 5 runs: from 7 s (3 atoms, 140 k-points) to 29 s (18 atoms, 20 k-points, cell with vacuum) on 4 vCPUs (AMD EPYC), summing to 64 s.", "r²SCAN+rVV10 single point, 12 runs: from 11 s (30 atoms, 4 k-points, cell with vacuum) to 90 s (21 atoms, 143 k-points, cell with vacuum) on 16 vCPUs (AMD EPYC), summing to 5.4 min.", "r²SCAN+rVV10 single point with band energies, 3 runs (cell with vacuum): from 26 s (18 atoms, 20 k-points, bands at 33 k-points) to 77 s (42 atoms, 9 k-points, bands at 20 k-points) on 16 vCPUs (AMD EPYC), summing to 3.0 min.", "r²SCAN+rVV10 single point with band energies, 2 runs (3 atoms, bands at 1 k-point): 5 s (90 k-points) and 7 s (196 k-points) on 4 vCPUs (AMD EPYC).", "HSE06 single point with band energies (3 atoms, 196 k-points, bands at 8 k-points): 19 s on 16 vCPUs (AMD EPYC).", "HSE06 single point, 3 runs (cell with vacuum): from 19 s (12 atoms, 9 k-points) to 48 s (30 atoms, 4 k-points) on 16 vCPUs (AMD EPYC), summing to 1.9 min.", "Together these used 5.0 vCPU-hours.", "These runs were for 5 cuts of its faces together."]}}